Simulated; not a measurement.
{"formula": "CaW2O6", "space_group": "C2/m", "property": "phonon spectrum", "method": {"name": "harmonic phonons by finite displacements in r²SCAN+U", "program": "The DFT code for the forces and phonopy 4.13 for the interpolation, with our own scripts for the force constants and sums", "known_error": "In our tests of r²SCAN on magnetic insulators, mostly with a U, the highest optical frequency at Γ, without any longitudinal shift, was typically 1% from the measured one and at worst 35% (17 crystals), and the entropy, which lacks the spins' part, up to 22% too low (4)."}, "notes": ["The force constants are from frozen waves at 6 distinct wavevectors, on a superlattice that is at least 9 Å across.", "The LO–TO splitting is from Born charges and ε∞ found by perturbation theory with PBEsol+U, on the crystal as relaxed in PBEsol+U, with a U of 6.2 eV on W, so the longitudinal modes and the highest frequency are less sure than the rest.", "The optical frequencies at Γ are without the shift of the longitudinal modes.", "On a superlattice under 10 Å across the displacements may be off by 5% or more, since it has few of the long waves on which they rest.", "The sums over the modes are given whether or not the crystal survives to each temperature, and leave out anharmonicity, thermal expansion and the spins' part.", "An instability between the calculated wavevectors could be missed, as could a weak one to a uniform strain.", "The Debye temperature is that of a Debye spectrum with the same mean frequency, and can lie far from the usual one, which rests on the sound waves.", "The dispersion's lines are in the reciprocal axes of the conventional cell, and run from Γ up to the wave that doubles the primitive cell. A point with * is interpolated, which is least sure for the lowest branches, and can make a real mode imaginary. At ζ = 0 the longitudinal modes have their shift for that direction. On a superlattice under 10 Å across, a low mode with * can be off by half or more, as one was in our test of HfVGe.", "Wavevectors q are in the reciprocal axes of the conventional cell. After ≡ comes the shortest equivalent one.", "The values leave out spin–orbit coupling.", "The remaining notes are on the crystal's structure and ground state.", "The gap in r²SCAN+U may be too narrow, but a U on Mo or W can also open a gap in a crystal that is really a metal.", "The magnetic orders were compared without spin–orbit coupling, which is strong on W, and can change which is lowest.", "r²SCAN+U can choose the wrong magnetic order, or give one to a crystal that really has none.", "A U can give moments to a compound with one d electron that really has none, as it does the metal SrVO₃, and VO₂, whose ions really pair.", "With a U, an order of the d orbitals can distort a crystal far more than it really does."], "caution": "Some of these results are doubtful; see the notes after them.", "values": {"has_imaginary_modes": false, "highest_frequency_cm-1": 786, "optical_frequencies_at_gamma_cm-1": [85, 166, 178, 201, 210, 212, 248, 251, 268, 277, 297, 330, 383, 430, 463, 515, 528, 542, 543, 594, 639, 654, 738, 764], "highest_longitudinal_frequency_at_gamma_cm-1": 776, "frequencies_at_zone_boundary_cm-1": {"q = (1/2, 1/2, 1/2)": [46, 55, 98, 150, 157, 157, 168, 193, 224, 237, 244, 261, 268, 306, 351, 430, 437, 486, 502, 538, 553, 594, 610, 638, 666, 764, 769], "q = (1/2, 1/2, 0)": [52, 85, 85, 127, 155, 180, 196, 197, 213, 215, 247, 269, 278, 301, 329, 419, 437, 491, 494, 544, 552, 583, 629, 658, 697, 767, 769], "q = (0, 0, 1/2)": [57, 63, 84, 84, 155, 160, 190, 197, 246, 257, 265, 270, 282, 308, 309, 399, 464, 469, 519, 537, 540, 551, 638, 641, 697, 736, 763], "q = (1, 0, 1/2) ≡ (0, 1, 1/2)": [60, 69, 93, 144, 160, 170, 171, 180, 199, 239, 251, 253, 254, 302, 363, 381, 453, 487, 500, 557, 607, 608, 617, 640, 669, 735, 764], "q = (1, 0, 0) ≡ (0, 1, 0)": [67, 72, 93, 123, 150, 153, 182, 185, 208, 216, 252, 278, 293, 295, 350, 389, 488, 501, 522, 538, 571, 573, 637, 650, 683, 738, 770]}, "dispersion_cm-1": {"(ζ, 0, 0)": {"ζ = 0": [0, 0, 0, 85, 175, 178, 210, 210, 212, 250, 251, 277, 297, 322, 330, 383, 439, 463, 515, 542, 543, 581, 639, 654, 738, 759, 764], "ζ = 1/2*": [67, 70, 96, 126, 138, 175, 197, 206, 208, 236, 248, 269, 277, 295, 340, 390, 460, 482, 504, 530, 551, 581, 637, 664, 691, 761, 776], "ζ = 1": [67, 72, 93, 123, 150, 153, 182, 185, 208, 216, 252, 278, 293, 295, 350, 389, 488, 501, 522, 538, 571, 573, 637, 650, 683, 738, 770]}, "(0, ζ, 0)": {"ζ = 0": [0, 0, 0, 85, 166, 183, 201, 210, 212, 248, 251, 268, 277, 325, 330, 430, 463, 494, 515, 528, 543, 594, 639, 654, 691, 738, 765], "ζ = 1/2*": [38, 51, 88, 100, 157, 161, 173, 207, 217, 235, 245, 277, 283, 310, 342, 408, 475, 504, 511, 534, 552, 590, 638, 651, 689, 736, 768], "ζ = 1": [67, 72, 93, 123, 150, 153, 182, 185, 208, 216, 252, 278, 293, 295, 350, 389, 488, 501, 522, 538, 571, 573, 637, 650, 683, 738, 770]}, "(0, 0, ζ)": {"ζ = 0": [0, 0, 0, 85, 178, 191, 210, 212, 213, 251, 254, 277, 282, 297, 330, 383, 463, 463, 515, 532, 542, 543, 639, 654, 694, 738, 764], "ζ = 1/4*": [37, 42, 59, 86, 169, 178, 195, 204, 233, 247, 266, 269, 282, 304, 322, 391, 463, 466, 517, 540, 541, 542, 639, 648, 695, 737, 764], "ζ = 1/2": [57, 63, 84, 84, 155, 160, 190, 197, 246, 257, 265, 270, 282, 308, 309, 399, 464, 469, 519, 537, 540, 551, 638, 641, 697, 736, 763]}}, "density_of_states": {"bin_width_cm-1": 40, "percent_of_modes": [1, 7, 5, 6, 10, 8, 10, 6, 4, 2, 3, 5, 6, 7, 4, 5, 5, 2, 3, 5]}, "mean_frequency_cm-1": 368, "mean_frequency_by_element_cm-1": {"Ca": 192, "W": 176, "O": 461}, "debye_temperature_of_the_mean_frequency_K": 706, "widest_gap_cm-1": 18, "branch_groups": [{"branches": 15, "range_cm-1": [0, 363], "kinetic_energy_percent": {"O": 44, "W": 37, "Ca": 20}}, {"branches": 12, "range_cm-1": [381, 786], "kinetic_energy_percent": {"O": 96}}], "zero_point_energy_meV_per_atom": 68.4, "vibrational_free_energy_meV_per_atom": {"50 K": 68, "100 K": 66, "200 K": 56, "298 K": 39, "600 K": -48, "1000 K": -219}, "vibrational_entropy_J_per_K_mol_atoms": {"50 K": 1.8, "100 K": 5.5, "200 K": 13.3, "298 K": 20.0, "600 K": 34.8, "1000 K": 46.9}, "isochoric_heat_capacity_J_per_K_mol_atoms": {"50 K": 3.2, "100 K": 8.0, "200 K": 14.8, "298 K": 18.7, "600 K": 23.0, "1000 K": 24.2}, "isochoric_specific_heat_at_298_K_J_per_g_K": 0.335, "mean_on_site_force_constant_N_per_m": {"Ca": 97, "W": 559, "O": 235}, "rms_displacement_along_one_axis_at_298_K_Å": {"Ca": 0.09, "W": 0.073, "O": 0.089}, "rms_displacement_along_one_axis_at_0_K_Å": {"Ca": 0.05, "W": 0.029, "O": 0.056}, "rms_displacement_by_axis_at_298_K_Å": {"Ca": {"a": 0.092, "b": 0.097, "c": 0.08}, "W": {"a": 0.064, "b": 0.07, "c": 0.084}, "O": {"a": 0.087, "b": 0.088, "c": 0.092}}}, "structure": {"cell": {"a": 5.1, "b": 9.525, "c": 4.907, "beta": 91.25}, "sites": [["Ca", "2a", 0, 0, 0], ["W", "4h", 0, 0.3407, 0.5], ["O", "4i", 0.3701, 0, 0.7177], ["O", "8j", 0.1894, 0.182, 0.2867]], "relaxed_in": "r²SCAN+U (U = 3 eV on W)", "starting_structure": "a calculated one from the Alexandria database"}, "ground_state": {"method": "r²SCAN+U", "program": "dft", "energy_above_hull_meV_per_atom": 84, "magnetic_order": "ferromagnetic", "kind_of_order_is_decided_in_this_method": false}, "notes_on_the_results": {"notes": ["The zone's boundary is listed only where a wave doubles the cell. The softest mode there has 72% of its kinetic energy on W and 18% on Ca. Ca moves furthest.", "The forces are those of its calculated ferromagnetic order at 0 K.", "Its d or f orbitals are ordered, and how its modes split depends on which of their states the search found.", "The remaining notes are on the crystal's structure and ground state.", "The crystal's relaxation began in space group P-31m with 9 atoms in the primitive cell, and didn't keep that symmetry.", "The magnetic order is undecided, since an order that lay near or below parallel spins in rougher runs has no final run on this structure.", "A U works against bonds between atoms of Mo or W, and favours moments in their place: in our tests with r²SCAN, it removed the pairs of MoO₂'s measured structure, and took the real La₂Mo₂O₇ from 9 to 67 meV per atom above the hull. Here such atoms have moments and lie near enough to bond, so those moments, the structure and any gap may be false, and the crystal may seem more stable than it is."]}, "run_times": {"this_property": ["r²SCAN+U single point, 74 runs (spin-polarised): from 19 s (18 atoms, 128 k-points) to 1.9 min (36 atoms, 64 k-points) on 16 vCPUs (AMD EPYC), summing to 74 min.", "PBEsol+U single point, 5 runs (spin-polarised): from 8 s (18 atoms, 24 k-points, light settings) to 20 s (9 atoms, 320 k-points) on 4 vCPUs (AMD EPYC), summing to 63 s.", "PBEsol+U single point (18 atoms, 180 k-points, spin-polarised): 16 s on 16 vCPUs (AMD EPYC).", "PBEsol+U search for the lowest filling of the orbitals, 2 runs (18 atoms, 12 k-points, spin-polarised, light settings): 7 to 54 s each on 4 vCPUs (AMD EPYC).", "PBEsol+U relaxation (18 atoms, 48 k-points, spin-polarised, 8 steps): 17 s on 16 vCPUs (AMD EPYC).", "PBEsol+U single point with band energies (9 atoms, 320 k-points, bands at 148 k-points, spin-polarised): 12 s on 16 vCPUs (AMD EPYC).", "PBEsol+U single point with band energies, 2 runs (9 atoms, 320 k-points, spin-polarised): 17 s (bands at 15 k-points) and 25 s (bands at 47 k-points) on 4 vCPUs (AMD EPYC).", "PBEsol+U DFPT permittivity and Born charges with their ground state (9 atoms, 128 k-points, spin-polarised): 69 s on 16 vCPUs (AMD EPYC).", "phonopy, phonon spectrum and thermal properties from given force constants (9 atoms): 3 s on 4 vCPUs (Intel Xeon).", "phonopy, phonon density of states from given force constants (9 atoms): 2 s on 4 vCPUs (Intel Xeon).", "phonopy, phonon dispersion from given force constants (9 atoms): 2 s on 4 vCPUs (Intel Xeon).", "Together these used 20 vCPU-hours."]}}